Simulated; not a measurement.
{"formula": "MoNi4Pt3", "space_group": "I4/mmm", "property": "magnetic moments under pressure", "method": {"name": "r²SCAN, from cells of slightly less and more volume with the shape and atoms relaxed, at 0 K", "program": "dft", "known_error": "In our tests of r²SCAN on three strongly magnetic metals, the net moment's fall with pressure was within 12% of the measured one in two of them, but three times too small in YFe₂, and in 29 crystals whose d ln m/d ln V was 1 or more, another meta-GGA found no magnetic order in half, and typically differed by a factor of two in the rest."}, "notes": ["The values leave out spin–orbit coupling."], "caution": "The crystal's structure or ground state is in some doubt; see the notes after the results.", "values": {"log_moment_slope_with_log_volume": 8.42, "hydrostatic_bulk_modulus_GPa": 242}, "structure": {"cell": {"a": 3.815, "c": 14.198}, "sites": [["Mo", "2a", 0, 0, 0], ["Ni", "8g", 0, 0.5, 0.1217], ["Pt", "2b", 0, 0, 0.5], ["Pt", "4e", 0, 0, 0.2524]], "relaxed_in": "r²SCAN", "starting_structure": "a calculated one from the Alexandria database"}, "ground_state": {"method": "r²SCAN", "program": "dft", "energy_above_hull_meV_per_atom": 84, "magnetic_order": "antiferromagnetic", "kind_of_order_is_decided_in_this_method": false}, "notes_on_the_results": {"notes": ["With 2% less and more volume (steps of 0.02 in ln V), and the shape and atoms relaxed, in the same magnetic order, the pressure changes by +5.11 and −4.56 GPa, which is a bulk modulus of 242 GPa. Each 1% of volume changes a by 0.24% and c by 0.51%.", "The integral of the spin density's size, which is 0.22 μB per atom, changes by −16.33% when squeezed and by +17.33% when stretched, so d ln m/d ln V is 8.42.", "The remaining notes are on the crystal's structure and ground state.", "The magnetic order is undecided, since the lowest states are too close to rank with confidence. DFT often gives a metal weak moments that the real one lacks, so this one's may not be real."]}, "run_times": {"this_property": ["r²SCAN relaxation in a fixed cell, 7 runs (8 atoms, 972 k-points, spin-polarised): from 27 s (1 step) to 69 s (3 steps) on 16 vCPUs (Intel Xeon), summing to 5.3 min."]}}